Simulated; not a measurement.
{"formula": "CrIr3", "space_group": "Pmmn", "property": "Bader charges", "method": {"name": "r²SCAN, with Bader's analysis of the density", "program": "our DFT code", "known_error": "In our tests on over 100 crystals, our DFT code's and VASP's mean charges of an element differed by 0.01 e in the median, and by about 0.3 e at most, in perchlorates, where our DFT code's match a calculation with all the electrons."}, "notes": ["Sites are numbered by element in the order of the structure's list, and are given only where an element's atoms differ by 0.05 e or more.", "A Bader charge is not an oxidation state: in a salt it's usually smaller, and in an alloy it also counts how the atoms share the space.", "Our own script averages the atoms' charges, and gives any maximum of the density on a bond between two like atoms of a non-metal or metalloid to those atoms.", "Electrons between the atoms, as in an electride, count as an atom's unless the density has a maximum there.", "The values leave out spin–orbit coupling.", "The remaining notes are on the crystal's structure and ground state.", "r²SCAN puts the magnetic metals Cr, Fe and Co too low in energy beside many of their compounds, so one that has been made can seem unstable, most of all where that element is among its competing phases.", "r²SCAN can give a metal moments that are too large, or that the real one lacks, and can choose the wrong order."], "values": {"mean_charges_e": {"Cr": 1.1, "Ir": -0.37}, "charges_of_unlike_sites_e": {"Ir1": -0.33, "Ir2": -0.38}, "mean_basin_volumes_Å3": {"Cr": 8.8, "Ir": 15.4}}, "structure": {"origin_choice": 2, "cell": {"a": 4.32, "b": 5.419, "c": 4.696}, "sites": [["Cr", "2a", 0.25, 0.25, 0.1665], ["Ir", "2b", 0.25, 0.75, 0.164], ["Ir", "4e", 0.25, 0.0012, 0.6687]], "relaxed_in": "r²SCAN", "starting_structure": "a calculated one from the Alexandria database"}, "ground_state": {"method": "r²SCAN", "program": "our DFT code", "energy_above_hull_meV_per_atom": 66, "magnetic_order": "antiferromagnetic"}, "notes_on_the_results": {"notes": ["The remaining notes are on the crystal's structure and ground state.", "The crystal lies 66 meV per atom above another structure of this formula, one from the Materials Project in space group Pm-3m."]}, "run_times": {"this_property": ["Our DFT code, r²SCAN single point with Bader charges (16 atoms, 392 k-points, spin-polarised): 41 s on 16 vCPUs (AMD EPYC)."]}}